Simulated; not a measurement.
{"property": "migration barrier, by several methods", "host": "LaAlO3", "host_structure": "rhombohedral", "defect": "interstitial Ag", "charge": 1, "unpaired_electrons": 0, "definition": "The highest point of the lowest path that was found on which the guest can travel without end in at least one direction, counted from the defect's lowest form (a form is a relaxed local minimum), at a fixed charge and spin. As for diffusion in equilibrium, the path needn't pass through that form, though a guest that starts there has to get out of it first. The guest may take a host atom's site while that atom stays beside it (within 3.3 Å for the lowest form, unless the path has a lower one, and about 4.7 Å on the way, or 0.3 Å more in the larger cell). It leaves out the energy to form the defect, and any trapping at others. That path is r²SCAN's, for travel in all three dimensions, to within about 0.05 eV. A rough first look in r²SCAN tried the charges +2, +1 and 0, and set aside 0, for which it had no lowest form that held its carriers. This one was taken as the lowest of the rest over part of the gap. It needn't be the stable one at a given Fermi level.", "in_every_method": "The structures are r²SCAN's, in fixed supercells on the host's r²SCAN lattice, and the other methods' values are at those. A method shares the doubts of those that it builds on. There is no zero-point, thermal or spin–orbit term, and the two functionals have no added dispersion term. The values are for supercells with no spin polarisation, and a state with opposite moments on two parts of the defect can be lower. A charged cell has a uniform background, and no correction, which would nearly cancel in a barrier.", "check_against_measurements": "The only measured barriers of interstitials in oxides were of H, Li and He in TiO₂, SnO₂ and In₂O₃. The methods agreed far better with each other than with those. The search can miss a lower form or path, which no later method would mend, and a measured barrier can include trapping or be along a harder direction.", "methods": [{"method": "r²SCAN", "program": "dft", "how": "Plane-wave PAW DFT, on the host's r²SCAN lattice, with the supercell fixed and all atoms free. Forms were relaxed from many starts and joined by climbing-image elastic bands, in r²SCAN at 420 eV, in 80 sites with one mean-value k-point. The search then went on from its low forms and hops in 270 sites with the Γ point. In all it took 52 relaxations and 31 bands in r²SCAN. r²SCAN's barrier is from single points on the deciding structures, at 520 eV with one mean-value k-point. Those runs were made earlier, and aren't among the times below.", "known_error": "It missed 5 measured barriers in oxides by 0.42 eV on average (at worst 1.16 too low).", "barrier_eV": 1.25}, {"method": "HSE06", "program": "dft", "how": "r²SCAN's value, plus the change from r²SCAN to HSE06 in self-consistent single points, in 80 sites at 520 eV with one mean-value k-point.", "known_error": "It missed 5 measured barriers in oxides by 0.44 eV on average (at worst 1.17 too low).", "barrier_eV": 1.18}, {"method": "RPA+ on r²SCAN's orbitals", "program": "dft", "how": "r²SCAN's value, plus the change from r²SCAN to exact exchange with random-phase correlation and a local short-range correction, evaluated once on r²SCAN's orbitals. That is for the whole cell of 80 sites at 500 eV, without the cores' correlation, at the one k-point (½, ½, 0).", "known_error": "It missed 5 measured barriers in oxides by 0.47 eV on average (at worst 1.16 too low). Another k-point moved its change by up to 0.24 eV in a test with a small gap, and by 0.03 or less in four others.", "barrier_eV": 1.39, "each_run_with_its_scf": ["13.4 minutes on 32 vCPUs, with 20 GiB", "12.9 minutes on 32 vCPUs, with 20 GiB"]}, {"method": "RPA+ on HSE06's orbitals", "program": "dft", "how": "HSE06's value, plus the change from HSE06 to exact exchange with random-phase correlation and a local short-range correction, evaluated once on HSE06's orbitals. That is for the whole cell of 80 sites at 500 eV, without the cores' correlation, at the one k-point (½, ½, 0).", "known_error": "It missed 5 measured barriers in oxides by 0.47 eV on average (at worst 1.16 too low). Other k-points moved its change by up to 0.05 eV in five hops in Si and Ge.", "barrier_eV": 1.39, "each_run_with_its_scf": ["14.7 minutes on 32 vCPUs, with 29 GiB", "17.1 minutes on 32 vCPUs, with 28 GiB"]}, {"method": "CCSD(T) embedded in RPA+", "program": "dft", "how": "The value in RPA+ on HSE06's orbitals, plus the change when coupled cluster with singles, doubles and perturbative triples replaces it for 50 electrons on and around 1 Ag, 4 O and 2 Al, in the same cell and at the same k-point. It keeps about 8 to 11 virtual natural orbitals for each occupied one, with an MP2 correction for more. The rest of the crystal stays in RPA+.", "known_error": "It missed 5 measured barriers in oxides by 0.46 eV on average (at worst 1.13 too low). A larger region or more virtual orbitals moved it by up to 0.03 eV in five simple closed-shell hops.", "barrier_eV": 1.4, "each_run_with_its_scf_and_rpa": ["31.6 minutes on 32 vCPUs, with 30 GiB", "35.8 minutes on 32 vCPUs, with 30 GiB"]}], "warnings_in_those_runs": {"correlation_precision": "With these settings, the correlated method runs partly below double precision."}, "structures": {"about": "r²SCAN's places in the smaller cell, in Å, of the atoms near the change, at the minimum and then at the saddle, where like atoms are paired by nearness. The saddle needn't lie beside the minimum, so the arrows needn't show a single hop, and an atom's periodic image may be nearer to the guest than the place that is shown. A star marks CCSD(T)'s region.", "unit_cell_ang": [[5.368, 0.0, 0.0], [-2.684, 4.649, 0.0], [0.0, 0.0, 13.11]], "supercell_ang": [[5.368, 3.099, 8.74], [-5.368, 3.099, 8.74], [0.0, -6.198, 8.74]], "atoms": ["Ag* 0.00 0.00 0.00 → -1.09 0.13 0.46", "O* -1.44 -0.92 1.29 → -0.71 -1.54 1.38", "Al* -1.37 -2.37 -0.01 → -1.28 -2.54 -0.03", "Al* -1.37 0.79 2.22 → -1.39 1.01 2.56", "O* 1.44 0.92 -1.30 → 1.01 0.72 -0.98", "O* -0.04 1.78 1.21 → -0.04 1.85 1.38", "O* 0.04 -1.78 -1.21 → 0.04 -1.80 -1.20", "O -2.72 1.43 1.00 → -2.71 1.46 1.17", "La -1.34 -2.32 3.28 → -1.40 -2.34 3.33", "O -0.01 -3.21 1.06 → 0.04 -3.65 0.81", "La 1.79 -1.01 1.43 → 1.54 -0.86 1.15", "La -1.79 1.01 -1.43 → -1.48 1.04 -1.70", "O -2.74 -3.11 1.02 → -2.75 -3.03 1.06", "O -2.65 0.01 3.33 → -2.65 -0.11 3.22", "La -3.99 -0.78 1.09 → -4.06 -0.79 1.09", "O -2.64 -1.38 -1.07 → -2.59 -1.41 -1.03", "O 0.07 0.10 3.30 → -0.01 0.21 3.44", "Al 1.37 -0.79 -2.23 → 1.30 -0.76 -2.14", "Al 1.37 2.37 0.00 → 1.29 2.30 0.00", "O 1.29 -2.34 3.29 → 1.16 -2.32 3.23", "O 2.65 1.38 1.07 → 2.65 1.43 1.03", "O 2.72 -1.43 -1.01 → 2.73 -1.43 -1.04", "Al 1.34 -3.94 2.20 → 1.33 -3.94 2.14"]}, "run_times": ["r²SCAN single point, in the DFT code, 2 runs (81 atoms): 11 s each on 16 vCPUs (AMD EPYC).", "HSE06 single point, in the DFT code, 2 runs (81 atoms): 40 to 43 s each on 16 vCPUs (AMD EPYC).", "RPA+ single point on r²SCAN's orbitals, in the DFT code, 2 runs (81 atoms): 778 to 807 s each on 32 vCPUs (AMD EPYC).", "RPA+ single point on HSE06's orbitals, in the DFT code, 2 runs (81 atoms): 884 to 1,031 s each on 32 vCPUs (AMD EPYC).", "CCSD(T) within RPA+ single point on HSE06's orbitals, in the DFT code, 2 runs (81 atoms): 1,898 to 2,151 s each on 32 vCPUs (AMD EPYC)."]}